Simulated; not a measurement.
{"formula": "Cd3BeSe4", "space_group": "P-43m", "property": "point defect", "of": {"defect": "Li on Cd's site"}, "method": {"name": "HSE06 supercell at one k-point, with the atoms held where r²SCAN+rVV10 left them after a search in PBEsol, and corrected for its size", "program": "VASP 6.6.1, with our DFT code for the band gap and the permittivities, and pydefect 0.10.1 for the correction", "known_error": "Only two deep acceptors' levels were checked, which were 0.06 and 0.13 eV deeper than measured; it binds localised holes less deeply than our study in r²SCAN, by up to 2 eV in the widest gaps."}, "notes": ["Charges from +3 to −1 were calculated, in a supercell of 48 atoms whose images lie 10.1 Å apart. There, at one mean-value k-point, away from Γ, VASP relaxed 14 defect structures with PBEsol, and then, with r²SCAN+rVV10, the best at each charge that the defect held. A relaxation stops, often at its first step in the second functional, once it is predicted to gain under 4 meV more in the first or 8 meV in the second, and that gain is counted. One that runs out of steps may have up to 50 meV left. The size correction (after Kumagai and Oba) uses a static permittivity of 9.6.", "Only the nearest neighbours are listed, so longer bonds may be left out.", "The remaining notes are on the crystal's structure and ground state.", "The gap in r²SCAN+rVV10 is typically 20 to 30% too narrow, by our tests."], "caution": "Some of these results are doubtful; see the notes after them.", "structure": {"cell": {"a": 5.855}, "sites": [["Cd", "3c", 0, 0.5, 0.5], ["Be", "1a", 0, 0, 0], ["Se", "4e", 0.2238, 0.2238, 0.2238]], "relaxed_in": "r²SCAN+rVV10", "starting_structure": "a calculated one from the Alexandria database"}, "values": {"host_band_gap_eV": 2.12, "stable_charges": [0, -1], "further_charges_may_be_stable": true, "transition_levels": [{"charges": "0/-1", "above_valence_band_eV": null, "below_conduction_band_eV": null}]}, "ground_state": {"method": "r²SCAN+rVV10", "program": "our DFT code", "energy_above_hull_meV_per_atom": 37, "magnetic_order": "none"}, "notes_on_the_results": {"notes": ["VASP then ran HSE06 on two of the defect's structures and on the perfect cell, with the atoms held. Those are the states that were stable in r²SCAN or might become so, and the hybrid hasn't tested any other charge. The valence-band top is the perfect cell's highest level, moved by r²SCAN's step from its k-point to the true top, and the gap of 2.1 eV is HSE06's by our DFT code.", "As the Fermi level rises through the gap, the defect's charge goes from 0 to −1. (0/−1) isn't settled: at a charge of 0, the study in r²SCAN, with self-interaction taken out, traps its hole, and the hybrid binds it less than that study does, and by under 0.6 eV if at all, on a structure from that study. It isn't known whether the defect can turn positive.", "Counting from the valence-band top, the study from r²SCAN+rVV10's energies, in the same gap, has (0/−1) at 0.32 eV. That study's energy at a charge of 0 isn't plain r²SCAN's, whose self-interaction tends to spread a carrier. The trapped hole's energy is taken from its orbital, as calculated in the same structure without that carrier.", "At a charge of −1, it has 4 Se at 2.53 Å, where Cd had 4 Se at 2.64 Å.", "With self-interaction taken out, the study in r²SCAN traps a hole 0.32 eV from the valence-band top, at a charge of 0. Methods can differ by half an eV or more on such a carrier, even on one structure.", "These further numbers aren't settled. A state at a charge of 0 isn't counted, since a carrier is bound less than in r²SCAN with its self-interaction taken out. If it is counted, then by HSE06's own states, at 0 and −1, (0/−1) lies 0.13 eV above the valence-band top.", "No starting structure put a second hole into the first one's distortion, so a state with two may lie lower than any here, which would deepen its level or add one."]}, "run_times": {"this_property": ["Our DFT code, r²SCAN single point, 2 runs (8 atoms): 6 s (54 k-points) and 11 s (256 k-points) on 4 vCPUs (AMD EPYC).", "Our DFT code, r²SCAN single point with band energies, 2 runs (8 atoms, 54 k-points): 7 s (bands at 6 k-points) and 8 s (bands at 19 k-points) on 4 vCPUs (AMD EPYC).", "Our DFT code, HSE06 single point with band energies (8 atoms, 54 k-points, bands at 1 k-point): 24 s on 16 vCPUs (AMD EPYC).", "Our DFT code, r²SCAN single point with band energies (8 atoms, 5×5×5 k-mesh, bands at 4 k-points): 7 s on 4 vCPUs (AMD EPYC).", "Our DFT code, r²SCAN DFPT Γ-point phonons, permittivity and Born charges with their ground state (8 atoms, 5×5×5 k-mesh, further k-points of its own for the field's response): 39 s on 16 vCPUs (AMD EPYC).", "pydefect, finite-size charge corrections, 21 runs: 2 to 3 s each on 4 vCPUs (AMD EPYC), summing to 48 s.", "Its runs, timed or not, include those on the perfect crystal, and the semilocal search for the defect's structures."]}}